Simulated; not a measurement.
{"formula": "CuAsO4", "space_group": "C2/m", "property": "point defect", "of": {"defect": "Mo on As's site"}, "method": {"name": "HSE06 supercell at one k-point, with the atoms held where r²SCAN+rVV10 left them after a search in PBEsol, and corrected for its size", "program": "VASP 6.6.1, with our DFT code for the band gap and the permittivities, and pydefect 0.10.1 for the correction"}, "notes": ["Charges from +1 to −1 were calculated, in a supercell of 72 atoms whose images lie 9.6 Å apart. There, at one mean-value k-point, away from Γ, VASP relaxed twelve defect structures with PBEsol, and then, with r²SCAN+rVV10, the best at each charge that the defect held. A relaxation stops, often at its first step in the second functional, once it is predicted to gain under 4 meV more in the first or 8 meV in the second, and that gain is counted. One that runs out of steps may have up to 50 meV left. The size correction (after Kumagai and Oba) uses a static permittivity of 4.5 to 18.0 by axis.", "Only the nearest neighbours are listed, so longer bonds may be left out.", "The remaining notes are on the crystal's structure and ground state.", "In our tests on oxides and fluorides of Cu or Ag that is beyond divalent, the gap in r²SCAN+rVV10 was typically 45 to 65% narrower than HSE06's, which may itself be too wide."], "caution": "Some of these results are doubtful; see the notes after them.", "structure": {"cell": {"a": 9.242, "b": 2.711, "c": 5.917, "beta": 122.2}, "sites": [["Cu", "2a", 0, 0, 0], ["As", "2d", 0, 0.5, 0.5], ["O", "4i", 0.1514, 0, 0.586], ["O", "4i", 0.4394, 0, 0.1384]], "relaxed_in": "r²SCAN+rVV10", "starting_structure": "a calculated one from the Alexandria database"}, "values": {"host_band_gap_eV": 2.15, "stable_charges": [1, 0], "further_charges_may_be_stable": true, "transition_levels": [{"charges": "+1/0", "above_valence_band_eV": 1.19, "below_conduction_band_eV": 0.96}]}, "ground_state": {"method": "r²SCAN+rVV10", "program": "our DFT code", "energy_above_hull_meV_per_atom": 95, "magnetic_order": "none"}, "notes_on_the_results": {"notes": ["VASP then ran HSE06 on two of the defect's structures and on the perfect cell, with the atoms held. Those are the states that were stable in r²SCAN or might become so, with any other spin that lay lowest in PBEsol but that neither of the two could hold, and the hybrid hasn't tested any other charge. The valence-band top is the perfect cell's highest level, moved by r²SCAN's step from its k-point to the true top, and the gap of 2.1 eV is HSE06's by our DFT code.", "As the Fermi level rises through the gap, the defect's charge goes from +1 to 0. (+1/0) lies 1.19 eV above the valence-band top and 0.96 eV below the conduction-band bottom. No negative state was found to be stable in the gap.", "Counting from the valence-band top, the study from r²SCAN+rVV10's energies, in the same gap, has (+1/0) at 1.31 eV.", "At a charge of +1, it has 6 O at 1.80 to 2.03 Å, where As had 6 O at 1.82 to 1.90 Å, and lies 0.4 Å off the site. At a charge of 0, with one unpaired electron and 63% of the atoms' spin on two Cu, it has 6 O at 1.81 to 2.03 Å, where As had 6 O at 1.82 to 1.90 Å, and lies 0.4 Å off the site.", "At a charge of 0, HSE06 leaves a force of 1.9 eV/Å, net of any in the perfect cell, on an atom, so that state might gain up to some tenths of an eV by relaxing.", "Where Mo has a partly filled d or f shell, its levels are less sure, since its structures and spins come from semilocal functionals, and a hybrid too can misplace such a shell. At a charge of −1 the extra electrons spread widely from each of the search's usual starting structures that settled in PBEsol, whose conduction band lies too low. A DX centre isn't ruled out.", "The remaining notes are on the crystal's structure and ground state.", "Another structure of this formula, one built by analogy with a form of AuAsO₄, in space group C2/c, lies 16 meV per atom below the crystal."], "on_the_method": {"known_error": "Twenty donors' levels were 0.13 eV from measured ones on average, but the eight deeper than 0.1 eV were 0.3 off and the worst 1.2."}}, "run_times": {"this_property": ["Our DFT code, r²SCAN single point, 2 runs (6 atoms): 6 s (144 k-points) and 8 s (675 k-points) on 4 vCPUs (AMD EPYC).", "Our DFT code, r²SCAN single point with band energies, 3 runs (6 atoms, 400 k-points): from 7 s (bands at 33 k-points) to 16 s (bands at 498 k-points) on 4 vCPUs (AMD EPYC), summing to 31 s.", "Our DFT code, HSE06 single point with band energies (6 atoms, 240 k-points, bands at 5 k-points): 69 s on 16 vCPUs (AMD EPYC).", "Our DFT code, r²SCAN single point with band energies (6 atoms, 288 k-points, bands at 4 k-points): 8 s on 4 vCPUs (AMD EPYC).", "Our DFT code, r²SCAN DFPT Γ-point phonons, permittivity and Born charges with their ground state (6 atoms, 400 k-points, further k-points of its own for the field's response): 18 s on 16 vCPUs (AMD EPYC).", "pydefect, finite-size charge corrections, 11 runs: 2 to 3 s each on 4 vCPUs (AMD EPYC), summing to 31 s.", "Its runs, timed or not, include those on the perfect crystal, and the semilocal search for the defect's structures."]}}